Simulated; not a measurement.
{"formula": "GaTaO4", "space_group": "C2/m", "property": "Seebeck coefficient against doping and temperature", "of": {"carriers": "electrons"}, "method": {"name": "Boltzmann equation at a constant relaxation time, on HSE06's bands with spin–orbit coupling, as our own script fitted them to its levels and r²SCAN's", "program": "The DFT code and BoltzTraP2 26.3.1", "known_error": "In our only tests with gaps over 1 eV in r²SCAN, on three oxides and TiCoSb, whose gaps reach 2.2 eV, it fell short of all 14 measured coefficients, typically by a third."}, "notes": ["BoltzTraP2 interpolated the bands from 141 k-points that symmetry leaves distinct, and misses further points near the edges by about 2 meV.", "Each mass is that of one parabolic band with as many electrons and the same conductivity or Seebeck coefficient.", "The values without an axis are for grains of all orientations side by side. In so low a symmetry the axes are the conductivity's principal ones, which are found anew at each doping and temperature.", "While one sign of carrier conducts, the coefficient depends on how the relaxation time changes with energy, and not on its length. The second set of values has scattering in proportion to the density of states, which in doped crystals missed measurements by more, nearly always falling short, and sometimes had the wrong sign.", "The highest power factor is sought among the dopings of 10¹⁷ to 10²¹ per cm³ that give the coefficient the carriers' own sign, and leave the Fermi level within 0.5 eV of the gap.", "Doping only moves the Fermi level in the static crystal's bands, which is crude at 10²¹ per cm³. Phonon drag and polarons are left out, and whether the crystal can be so doped or so heated isn't calculated.", "The remaining notes are on the crystal's structure and ground state.", "In a wide-gap oxide of Ti, V, Nb, Ta, Mo or W, the gap in r²SCAN is typically 0 to 15% below the measured edge of absorption, by our tests."], "caution": "The crystal's structure or ground state is in some doubt; see the notes after the results.", "values": {"net_doping_per_cm3": [1e+18, 1e+19, 1e+20, 1e+21], "seebeck_coefficient_microvolt_per_K": {"300 K": [-578, -380, -192, -55], "600 K": [-668, -470, -275, -107], "900 K": [-722, -524, -328, -148]}, "seebeck_coefficient_with_scattering_by_density_of_states_microvolt_per_K": {"300 K": [-522, -326, -144, -29], "600 K": [-611, -413, -220, -56], "900 K": [-662, -464, -268, -88]}, "seebeck_coefficient_by_axis_microvolt_per_K": {"best conducting": {"300 K": [-574, -377, -188, -65], "600 K": [-683, -485, -291, -127], "900 K": [-747, -549, -353, -176]}, "second": {"300 K": [-583, -386, -199, -48], "600 K": [-656, -458, -263, -85], "900 K": [-698, -499, -302, -111]}, "third": {"300 K": [-567, -370, -179, -19], "600 K": [-638, -440, -244, -72], "900 K": [-685, -487, -290, -111]}}, "conductivity_over_relaxation_time_1e18_per_ohm_m_s": {"300 K": [0.017, 0.17, 1.7, 14], "600 K": [0.016, 0.15, 1.5, 13], "900 K": [0.013, 0.13, 1.3, 11]}, "conductivity_over_relaxation_time_by_axis_1e18_per_ohm_m_s": {"best conducting": {"300 K": [0.025, 0.25, 2.4, 21], "600 K": [0.022, 0.22, 2.2, 21], "900 K": [0.021, 0.21, 2.1, 20]}, "second": {"300 K": [0.023, 0.23, 2.3, 18], "600 K": [0.021, 0.21, 2.1, 16], "900 K": [0.017, 0.17, 1.6, 13]}, "third": {"300 K": [0.0046, 0.046, 0.44, 2.3], "600 K": [0.0035, 0.035, 0.33, 2.1], "900 K": [0.0026, 0.025, 0.25, 1.7]}}, "fermi_level_above_the_conduction_band_bottom_eV": {"300 K": [-0.11, -0.05, 0.02, 0.17], "600 K": [-0.28, -0.16, -0.03, 0.15], "900 K": [-0.47, -0.29, -0.11, 0.12]}, "conductivity_mass_in_electron_masses": {"300 K": [1.6, 1.6, 1.6, 2.0], "600 K": [1.8, 1.8, 1.9, 2.2], "900 K": [2.1, 2.1, 2.1, 2.5]}, "seebeck_mass_in_electron_masses": {"300 K": [1.9, 1.9, 1.9, 1.9], "600 K": [1.9, 1.9, 1.9, 1.9], "900 K": [2.0, 2.0, 2.0, 2.0]}, "highest_power_factor_over_relaxation_time_1e10_W_per_m_K2_s": {"300 K": 6.8, "600 K": 16, "900 K": 25}, "doping_at_that_power_factor_per_cm3": {"300 K": 2e+20, "600 K": 5e+20, "900 K": 9e+20}, "seebeck_coefficient_at_that_power_factor_microvolt_per_K": {"300 K": -140, "600 K": -153, "900 K": -159}, "gap_of_these_bands_eV": 5.42}, "structure": {"cell": {"a": 12.487, "b": 3.753, "c": 6.683, "beta": 106.94}, "sites": [["Ga", "4i", 0.0938, 0, 0.1951], ["Ta", "4i", 0.1911, 0, 0.769], ["O", "4i", 0.0647, 0, 0.8818], ["O", "4i", 0.1259, 0, 0.4925], ["O", "4i", 0.2722, 0, 0.1543], ["O", "4i", 0.3556, 0, 0.7932]], "relaxed_in": "r²SCAN", "starting_structure": "a calculated one from the Alexandria database"}, "ground_state": {"method": "r²SCAN", "program": "dft", "energy_above_hull_meV_per_atom": 58, "magnetic_order": "none"}, "notes_on_the_results": {"notes": ["The bands are r²SCAN's, corrected by a fit to HSE06's own levels at 44 k-points. Near the edges the fit misses a point that is left out of it by about 4 meV, on average.", "The bands have a gap of 5.42 eV, against a gap of 4.27 eV in r²SCAN with spin–orbit coupling.", "Within 0.3 eV of their bottom, the conduction bands have minima at the zone-boundary point k = (0, 0, 0.5) (one valley) and at Γ (one valley, 0.22 eV higher). Here k is in the reciprocal axes of the conventional cell. Valleys with a barrier of under 15 meV between them count as one.", "The remaining notes are on the crystal's structure and ground state.", "The crystal lies 58 meV per atom above another structure of this formula, one built by analogy with a form of InTaO₄, in space group P2/c."]}, "run_times": {"this_property": ["r²SCAN+SOC single point with band energies, 4 runs (12 atoms, 72 k-points): from 8 s (bands at 12 k-points) to 20 s (bands at 109 k-points) on 16 vCPUs (AMD EPYC), summing to 51 s.", "Gaussian-process model of a hybrid's correction to the bands, 3 runs: 1 s each on 4 vCPUs (Intel Xeon), summing to 3 s.", "HSE06+SOC single point with band energies, 2 runs (12 atoms, 30 k-points, light settings): 57 s (bands at 14 k-points) and 66 s (bands at 18 k-points) on 16 vCPUs (AMD EPYC).", "BoltzTraP2, band interpolation and Boltzmann transport (12 atoms, 10 bands, 141 irreducible k-points): 4 s on 4 vCPUs (Intel Xeon).", "BoltzTraP2, band interpolation and search for valleys (12 atoms, 10 bands, 141 irreducible k-points): 2 s on 4 vCPUs (Intel Xeon).", "Together these used 47 vCPU-minutes."]}}